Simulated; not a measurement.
{"formula": "KNaMnCl4", "space_group": "P2_1/m", "property": "effective masses", "method": {"name": "r²SCAN+U+rVV10 without spin–orbit coupling or phonons, as the bare bands' conductivity masses, averaged over each edge's carriers at 300 K", "program": "The DFT code and BoltzTraP2 26.3.1", "known_error": "We have no test on magnets, whose masses depend strongly on the functional and the U."}, "notes": ["A carrier's mass is the harmonic mean over directions.", "The distance to the next band is the least at one k-point, among the states within 0.1 eV of the edge.", "The moments are held in their order, which a real crystal may have lost at 300 K. Another order, even of nearly the same energy, can halve or double a heavy mass.", "Values are capped at 50 mₑ. A heavier mass is only rough, and the interpolation's noise can make it far too light.", "These masses can depend strongly on the U, and with the same U two codes differed by a quarter in one of our tests. Real carriers in such a crystal may hop as small polarons, which are left out.", "Coordinates of k are in the reciprocal axes of the conventional cell.", "The remaining notes are on the crystal's structure and ground state.", "In our tests on five chlorides and bromides, the gap in r²SCAN with a U was up to 1.5 eV too narrow.", "r²SCAN+U+rVV10 can choose the wrong magnetic order, or give one to a crystal that really has none."], "structure": {"cell": {"a": 6.812, "b": 6.913, "c": 8.262, "beta": 106.63}, "sites": [["K", "2e", 0.2343, 0.25, 0.0508], ["Na", "2e", 0.2143, 0.25, 0.5561], ["Mn", "2e", 0.7544, 0.25, 0.671], ["Cl", "2e", 0.5269, 0.25, 0.4], ["Cl", "2e", 0.5631, 0.25, 0.8655], ["Cl", "4f", -0.0001, 0.4966, 0.2745]], "relaxed_in": "r²SCAN+U+rVV10 (U = 1.7 eV on Mn)", "starting_structure": "a calculated one from the Alexandria database"}, "values": {"electron_mass_mₑ": 0.64, "electron_masses_by_direction_mₑ": {"at 5° from the normal to the bc plane": 0.59, "along b": 0.63, "at 5° from c": 0.72}, "electron_density_of_states_mass_mₑ": 0.59, "effective_density_of_conduction_states_at_300_K_per_cm3": 1.1e+19, "conduction_bottom_at": "Γ", "distance_to_the_next_conduction_band_of_its_spin_eV": 0.25, "hole_mass_mₑ": 2.4, "hole_masses_by_direction_mₑ": {"along b": 0.79, "at 2° from a": "over 50", "at 2° from the normal to the ab plane": "over 50"}, "hole_density_of_states_mass_mₑ": 7.7, "effective_density_of_valence_states_at_300_K_per_cm3": 5.3e+20, "valence_top_at": "zone-boundary point k = (0.5, 0, 0)", "distance_to_the_next_valence_band_of_its_spin_eV": 0.23}, "ground_state": {"method": "r²SCAN+U+rVV10", "program": "dft", "energy_above_hull_meV_per_atom": 79, "magnetic_order": "antiferromagnetic"}, "notes_on_the_results": {"notes": ["Holes, whose edge lies at the zone-boundary point k = (0.5, 0, 0): 0.79 mₑ along b, 110 at 2° from a and 420 at 2° from the normal to the ab plane, with a harmonic mean of 2.35. Their density-of-states mass, with all bands and valleys, is 7.67 mₑ. At the edge's own wavevector, the next band of its spin lies 0.34 eV lower. Among the states within 0.1 eV of the edge, that vertical distance falls to about 0.23 eV."]}, "run_times": {"this_property": ["r²SCAN+U+rVV10 single point with band energies, 6 runs (14 atoms, 120 k-points, spin-polarised): from 9 s (bands at 1 k-point) to 2.4 min (bands at 320 k-points) on 16 vCPUs, summing to 4.6 min.", "BoltzTraP2, band interpolation and Boltzmann transport (14 atoms, 16 bands, 483 irreducible k-points): 11 s on 4 vCPUs (Intel Xeon).", "Together these used 74 vCPU-minutes."]}}